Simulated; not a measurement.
{"formula": "ZnAl10O16", "space_group": "R3m", "property": "point defect", "of": {"defect": "Cl on O's site", "site": ["O", "9b", 0.165, 0.835, 0.7629]}, "method": {"name": "r²SCAN supercell at one k-point, searched from several starting structures in PBEsol, corrected for its size, and set against HSE06's band edges", "program": "VASP 6.6.1, with our DFT code for the band edges and the permittivity, and pydefect 0.10.1 for the correction"}, "notes": ["But for a few atoms, the crystal's cell is nearly 2 copies of a smaller one. The smaller cell's bands and phonon branches are folded into this one's zone, so a gap may be direct, or a state or mode lie at Γ, only by that folding.", "The remaining notes are on the crystal's structure and ground state.", "The gap in r²SCAN is typically 20 to 30% too narrow, by our tests."], "caution": "Some of these results are doubtful; see the notes after them.", "values": {"host_band_gap_eV": 6.41, "stable_charges": [1, 0], "further_charges_may_be_stable": true, "transition_levels": [{"charges": "+1/0", "above_valence_band_eV": null, "below_conduction_band_eV": null}], "formation_energy_with_fermi_level_at_valence_band_top_eV": {"+1": -0.91, "0": null}, "formation_energy_with_fermi_level_in_mid_gap_eV": 2.3, "growth_for_these_energies": {"favours_the_defect": "most", "chemical_potentials_from_elements_at_0_K_eV": {"Cl": -2.07, "O": -3.74}, "in_equilibrium_with": ["the phases into which the crystal would decompose, in its place", "elemental Zn", "solid Al₂O₃ from the Materials Project", "solid ZnAl₂O₄ from the Materials Project", "solid ZnCl₂ from the Materials Project"]}, "unpaired_electrons": {"+1": 0, "0": 1}}, "structure": {"cell": {"a": 5.656, "c": 27.116}, "sites": [["Zn", "3a", 0, 0, 0.0002], ["Al", "3a", 0, 0, 0.1185], ["Al", "3a", 0, 0, 0.3118], ["Al", "3a", 0, 0, 0.5001], ["Al", "3a", 0, 0, 0.6213], ["Al", "9b", 0.1615, 0.8385, 0.8895], ["Al", "9b", 0.1686, 0.8314, 0.3968], ["O", "3a", 0, 0, 0.1874], ["O", "3a", 0, 0, 0.4344], ["O", "3a", 0, 0, 0.6878], ["O", "3a", 0, 0, 0.9273], ["O", "9b", 0.1542, 0.8458, 0.2676], ["O", "9b", 0.165, 0.835, 0.7629], ["O", "9b", 0.166, 0.834, 0.5237], ["O", "9b", 0.1875, 0.8125, 0.0217]], "relaxed_in": "r²SCAN", "starting_structure": "a calculated one from the Materials Project"}, "ground_state": {"method": "r²SCAN", "program": "our DFT code", "energy_above_hull_meV_per_atom": 29, "magnetic_order": "none"}, "notes_on_the_results": {"notes": ["Charges from +1 to −1 were calculated, in a supercell of 81 atoms whose images lie 9.6 Å apart. There, at one mean-value k-point, away from Γ, VASP relaxed 13 defect structures with PBEsol, and then, with r²SCAN, the best at each charge that the defect held. A relaxation stops, often at its first step in the second functional, once it is predicted to gain under 4 meV more in the first or 8 meV in the second, and that gain is counted. One that runs out of steps may have up to 50 meV left. The size correction (after Kumagai and Oba) uses a static permittivity of 8.4 to 8.6 by axis. Of three sites it is on the one that is lowest at a charge of +1, by 0.65 and 1.05 eV in PBEsol. Its other charges were started only there, and on another site its levels may differ. Of the eight sites that O has, only three were calculated.", "Aligned by the mean electrostatic potential, HSE06's valence-band top lies 0.93 eV below r²SCAN's, and its conduction-band bottom 0.15 eV above r²SCAN's, whose gap is 5.33 eV with the supercell's settings. Unless it is said below, a deep level stays put while those edges move, so its depth changes by that edge's shift.", "It isn't known whether the defect can turn negative.", "At a charge of +1, it has 3 Al at 2.18 to 2.26 Å, where O had 3 Al at 1.76 to 1.84 Å, and lies 0.5 Å off the site. At a charge of 0 the defect has the localised electron. 26% of its orbital is on one Al, with 54% in all on six O and 10% on another Al nearby. The first Al's 3 bonds to O, of 1.72 to 1.81 Å, lengthen by between 0.04 and 0.07 Å, and its bond to Cl, of 2.18 Å, lengthens by 0.18 Å. The Al moves 0.32 Å relative to those neighbours.", "These energies put the crystal 29 meV per atom above its competing phases of other formulas, which is within the functional's error, so it is taken as level with them, which narrows the chemical potentials' range or fixes them.", "The following capture's numbers are only for information, and aren't settled, since the energy of one of its two charges isn't. At a charge of 0 the defect can capture a hole from the valence-band top, which frees 5.33 eV. The atoms then move, by 2.8 amu^½ Å in mass-weighted distance, and give 2.29 eV to phonons, so the emission peaks at 3.04 eV. Of that relaxation, 0.41 eV is the correction for the cell's size, mostly for the ions' polarisation beyond it. The motion and its forces are only those within the cell. By the forces that set off that motion, the phonons' mean energy is 77 meV, and so the Huang–Rhys factor is 30. That makes the band 0.99 eV wide at half its height in the cold, and 1.04 eV at 300 K. The two states' parabolas cross 1.0 eV up, which is the classical barrier to capture without light. Any error in HSE06's gap passes into these energies.", "At a charge of 0 the electron is loosely trapped. In our tests such ones came out up to 1.1 eV deeper than in HSE06, so that charge's energy and levels aren't settled.", "These numbers aren't settled, and are only for information. With the Fermi level at the valence-band top, the formation energy came out at 4.42 eV at a charge of 0. A localised carrier's energy is from an orbital of the distorted cell without it, and moves with its band edge from r²SCAN to HSE06. Counted from the valence-band top, the runs put the level (+1/0) at 5.33 eV.", "With the Fermi level at the valence-band top, the formation energy is 11.85 eV at a charge of −1. By these runs that charge is never stable, and in a larger cell the defect may not keep it.", "Cl₂ and O₂ are taken as no richer than at 1000 K and 1 bar, and all else is at 0 K. With the Fermi level less than 0.91 eV above the valence-band top its energy is below zero, so it would form until it had pushed the Fermi level back.", "Only the nearest neighbours are listed, so longer bonds may be left out. HSE06 often makes so wide a gap too narrow, by a few tenths of an eV or, in the widest, by over 2 eV, so levels may lie further from one edge or both than is given, and one just inside the true gap may be missed. The edges' error also passes into the formation energies of charged states, and of those with a shallow or localised carrier."], "on_the_method": {"known_error": "Twenty donors' levels were 0.15 eV from measured ones on average, but the seven deeper than 0.1 eV were 0.4 off and the worst 1.4; formation energies were 0.5 eV off for Schottky and Frenkel pairs, nearly all in halides, and a like calculation of neutral oxygen vacancies was 0.8 eV off."}}, "run_times": {"this_property": ["Our DFT code, r²SCAN single point (27 atoms, 32 k-points): 10 s on 4 vCPUs (Intel Xeon Platinum 8488C).", "Our DFT code, HSE06 single point with band energies (27 atoms, 25 k-points, bands at 1 k-point): 41 s on 16 vCPUs (AMD EPYC).", "Our DFT code, r²SCAN single point with band energies (27 atoms, 108 k-points, bands at 4 k-points): 18 s on 4 vCPUs (AMD EPYC).", "Our DFT code, r²SCAN DFPT Γ-point phonons, permittivity and Born charges with their ground state (27 atoms, 32 k-points, further k-points of its own for the field's response): 43 s on 16 vCPUs (AMD EPYC).", "pydefect, finite-size charge corrections, 15 runs: 2 to 3 s each on 4 vCPUs (AMD EPYC), summing to 33 s.", "Its runs, timed or not, include those on the perfect crystal, and any on an element, but not those behind its hull of competing phases."]}}